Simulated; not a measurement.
{"formula": "Er2FeSi2", "space_group": "C2/m", "property": "relaxed structure and formation energy", "method": {"name": "r²SCAN", "program": "our DFT code", "known_error": "On magnetic metals in our tests, it missed measured formation enthalpies by 0.08 eV per atom and volumes by 2% on average. Its competing phases and elements may have used one too. Put on one zero, their energies agreed within 0.13 meV per atom in nine of ten, but about one magnetic run in fifty ended in another state."}, "notes": ["A learned potential took the relaxation's first steps, and DFT finished it. No distortion of lower symmetry was looked for, except any that an order of spins or orbitals brings, so the crystal may be unstable against one.", "The hull is built from a list of measured and predicted phases of these elements, in the same method. Most of those were relaxed by a learned potential and then loosely by DFT, which in a few left the potential's cell as it was.", "The states at the Fermi level are averaged over about 0.1 eV.", "A label such as Er1 counts that element's sites, in the structure's order.", "Our list of phases has no other structure of this formula, so none was compared.", "Er is calculated as trivalent, with its 4f electrons held in the core, so their moment and levels are left out. Its PAW file is pslibrary's, regenerated with an added f projector that was set by agreement with VASP.", "r²SCAN can give a metal moments that are too large, or that the real one lacks, and can choose the wrong order."], "caution": "Some of these results are doubtful; see the notes after them.", "structure": {"cell": {"a": 10.373, "b": 4.137, "c": 9.915, "beta": 118.42}, "sites": [["Er", "4i", -0.0023, 0, 0.1723], ["Er", "4i", 0.1884, 0, 0.6077], ["Fe", "4i", 0.2734, 0, 0.1329], ["Si", "4i", 0.3523, 0, 0.9365], ["Si", "4i", 0.4933, 0, 0.621]], "relaxed_in": "r²SCAN", "before_relaxation": {"source": "a measured one from the Crystallography Open Database", "space_group": "C2/m", "cell": {"a": 10.392, "b": 4.116, "c": 9.866, "beta": 118.55}, "sites": [["Er", "4i", 0.001, 0, 0.1736], ["Er", "4i", 0.1887, 0, 0.6086], ["Fe", "4i", 0.2715, 0, 0.1288], ["Si", "4i", 0.3537, 0, 0.9369], ["Si", "4i", 0.4951, 0, 0.6232]]}}, "values": {"formation_energy_eV_per_atom": -0.711, "energy_above_hull_meV_per_atom": 2, "band_gap_eV": 0.0, "states_at_fermi_level_per_eV_per_atom": 0.36, "unenhanced_sommerfeld_coefficient_mJ_per_K2_per_mol_of_atoms": 0.85, "density_g_per_cm3": 7.93, "volume_Å3_per_atom": 18.71, "magnetic_order_without_4f_moments": "antiferromagnetic", "kind_of_order_is_decided_in_this_method": true, "net_moment_without_4f_moments_μB_per_formula_unit": 0.0, "dimensions_of_bonding": 3, "is_polar": false, "nearest_neighbours_Å": {"Fe–Si": 2.37, "Si–Si": 2.47, "Er–Si": 2.87}, "neighbours": {"Er1": "7 Si at 2.88 to 3.26 Å, 4 Fe (1 at 2.99, 2 at 3.00 and 1 at 3.07 Å) and 4 Er (1 at 3.44, 1 at 3.53 and 2 at 3.59 Å)", "Er2": "6 Si at 2.87 to 3.10 Å, 2 Fe at 3.17 Å and 6 Er at 3.45 to 3.62 Å", "Fe": "4 Si (2 at 2.37, 1 at 2.45 and 1 at 2.49 Å) and 6 Er at 2.99 to 3.17 Å", "Si1": "3 Fe (2 at 2.37 and 1 at 2.45 Å), 1 Si at 2.70 Å and 5 Er (1 at 2.87, 2 at 2.94 and 2 at 3.08 Å) [1 more Er at 3.26 Å]", "Si2": "1 Si at 2.47 Å, 1 Fe at 2.49 Å (Si–Si–Fe 118°) and 7 Er at 2.88 to 3.10 Å"}, "shortest_distances_of_other_pairs_Å": {"Fe–Fe": 3.2}, "lowest_mixture_of_other_formulas": [{"formula": "ErSi", "space_group": "Pnma", "share_of_atoms": 0.8, "formation_energy_eV_per_atom": -0.891, "structure_is_from": "the Materials Project"}, {"formula": "Fe", "share_of_atoms": 0.2}], "energy_above_that_mixture_meV_per_atom": 2}, "measured": ["Measured at an unlisted temperature: a = 10.392 Å, b = 4.116 Å, c = 9.866 Å and β = 118.55° (Merlo et al., Journal of Alloys and Compounds 372, 80, 2004; COD 1532885). The relaxed volume is 0.9% larger. In the measured cell, the relaxed fractional coordinates put every atom within 0.04 Å of its measured place.", "Measured: volume 18.53 Å³/atom (diffraction)."], "notes_on_the_results": {"notes": ["The formation energy is relative to hcp Er (with weak ferromagnetic 5d moments in r²SCAN; another order or stacking of that metal may lie slightly lower), ferromagnetic bcc Fe and diamond Si.", "The relaxed crystal is itself among the listed phases, one from the Materials Project, and the Materials Project or the COD lists a sample in its space group.", "Formation energies here have false steps from one lanthanide to the next. The energy above the hull mostly cancels these steps. r²SCAN puts the magnetic metals Cr, Fe and Co too low in energy beside many of their compounds, so one that has been made can seem unstable, most of all where that element is among its competing phases. In our tests, the formation energies of CoSb, Co₂P, Zr₂Co, HfCo₂, FeGe, FeSi and Cr₃Si lay about 0.1 to 0.2 eV per atom above measured ones, but those of Pt's alloys with Cr or Fe (CrPt₃, FePt, FePt₃ and Fe₃Pt) lay about as far below. These calculations overstate the lanthanides' contraction. In our r²SCAN tests against measured cells, insulators' volumes were typically 2% too large with Pr or Nd and 1 to 2% too small with Dy to Tm, against 0.5% too large with Y, La or Lu.", "In its magnetic order, a distortion shifts atoms by up to 0.03 Å, which is averaged out in the structure that is given."]}, "run_times": {"relaxation_and_ground_state": ["The learned potential PET-OMat, first guess at the structure, which DFT may not use (10 atoms): 7 s on 4 vCPUs (Intel Xeon).", "Our DFT code, r²SCAN single point, 2 runs (10 atoms): 13 s (288 k-points, light settings) and 14 s (72 k-points, spin-polarised) on 4 vCPUs (AMD EPYC).", "Our DFT code, r²SCAN single point, 26 runs (spin-polarised): from 8 s (10 atoms, 288 k-points, light settings) to 75 s (40 atoms, 144 k-points) on 16 vCPUs (AMD EPYC), summing to 12 min.", "Our DFT code, r²SCAN relaxation, 4 runs (spin-polarised): from 19 s (10 atoms, 240 k-points, 7 steps) to 49 s (40 atoms, 60 k-points, 6 steps) on 16 vCPUs (AMD EPYC), summing to 2.4 min.", "Our DFT code, r²SCAN single point with band energies (20 atoms, 288 k-points, bands at 292 k-points, spin-polarised): 2.2 min on 16 vCPUs (AMD EPYC).", "Together these used 4.4 vCPU-hours."]}}